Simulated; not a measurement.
{"formula": "HgIr2O6", "space_group": "C2/m", "property": "effective masses", "method": {"name": "r²SCAN without spin–orbit coupling or phonons, as the bare bands' conductivity masses, averaged over each edge's carriers at 300 K", "program": "The DFT code and BoltzTraP2 26.3.1", "known_error": "We have no test on magnets, whose masses depend strongly on the functional."}, "notes": ["A carrier's mass is the harmonic mean over directions.", "The distance to the next band is the least at one k-point, among the states within 0.1 eV of the edge.", "The moments are held in their order, which a real crystal may have lost at 300 K. Another order, even of nearly the same energy, can halve or double a heavy mass.", "The remaining notes are on the crystal's structure and ground state.", "With spin–orbit coupling a gap in r²SCAN is usually too narrow, so it needn't be nearer the real one than the gap without.", "The magnetic orders were compared without spin–orbit coupling, which is strong on Ir, and can change which is lowest.", "r²SCAN can choose the wrong magnetic order, or give one to a crystal that really has none."], "caution": "Some of these results are doubtful; see the notes after them.", "structure": {"cell": {"a": 5.178, "b": 9.221, "c": 4.807, "beta": 93.58}, "sites": [["Hg", "2a", 0, 0, 0], ["Ir", "4h", 0, 0.3346, 0.5], ["O", "4i", 0.3631, 0, 0.276], ["O", "8j", 0.1985, 0.1851, 0.7137]], "relaxed_in": "r²SCAN", "starting_structure": "a calculated one, made by putting other elements into a structure from the Materials Project or the Crystallography Open Database and relaxing it with the learned potential PET-OMat"}, "values": {"electron_mass_mₑ": 1.8, "electron_masses_by_direction_mₑ": {"along a": 0.8, "along b": 4.1, "normal to the ab plane": 5.0}, "electron_density_of_states_mass_mₑ": 6.7, "effective_density_of_conduction_states_at_300_K_per_cm3": 4.4e+20, "distance_to_the_next_conduction_band_of_its_spin_eV": 0.0, "hole_mass_mₑ": 0.96, "hole_masses_by_direction_mₑ": {"at 10° from a": 0.5, "at 10° from the normal to the ab plane": 1.4, "along b": 2.3}, "hole_density_of_states_mass_mₑ": 1.2, "effective_density_of_valence_states_at_300_K_per_cm3": 3.2e+19, "distance_to_the_next_valence_band_of_its_spin_eV": 0.07}, "ground_state": {"method": "r²SCAN", "program": "dft", "energy_above_hull_meV_per_atom": 92, "magnetic_order": "antiferromagnetic"}, "notes_on_the_results": {"notes": ["Spin–orbit coupling, which is left out, takes much of r²SCAN's gap, so the real masses may be far from these, and even several times lighter.", "The gap of these bands, 0.15 eV, is well under HSE06's, 0.94, but HSE06 can overstate the gaps of such compounds, so either may be the nearer.", "The real crystal may be a metal, without these band edges.", "The magnetic cell is twice as large as the crystal's primitive cell. That folds the bands, so the next band can be the same one, brought from another wavevector.", "The remaining notes are on the crystal's structure and ground state.", "The crystal's relaxation began in space group P-31m with 9 atoms in the primitive cell, and didn't keep that symmetry.", "Without a U, the gap in r²SCAN of a compound with moments on an open d shell can be several times too narrow.", "By the formula's charges, its Ir has four 5d electrons, and in an octahedron spin–orbit coupling usually leaves such an ion with no moment (J = 0). So the real crystal may well have no moments on Ir, and no order of them. In our tests K₂OsBr₆ and Ba₂YIrO₆ kept their moments even with the coupling, though both are really non-magnetic (Warzanowski et al., doi:10.1103/PhysRevB.108.125120, 2023; and Hammerath et al., arXiv:1707.06027, 2017)."]}, "run_times": {"this_property": ["r²SCAN single point with band energies, 6 runs (18 atoms, 175 k-points, spin-polarised): from 9 s (bands at 1 k-point) to 50 s (bands at 298 k-points) on 16 vCPUs, summing to 3.0 min.", "BoltzTraP2, band interpolation and Boltzmann transport (18 atoms, 16 bands, 599 irreducible k-points): 12 s on 4 vCPUs (Intel Xeon).", "Together these used 49 vCPU-minutes."]}}